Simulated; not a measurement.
{"formula": "SrPt2P2", "space_group": "P4/nmm", "property": "electric field gradients and quadrupole couplings", "method": {"name": "r²SCAN", "program": "dft", "known_error": "In our tests on 74 crystals, 83 quadrupole couplings of various elements lay typically 10% from the measured ones, and within 25% four times in five, though small ones can be far off."}, "notes": ["The gradients are for atoms at rest. Vzz is the tensor's principal value of largest size. A coupling is the size of eQVzz/h, for the isotope's tabulated quadrupole moment Q (Stone, IAEA, INDC(NDS)-0833, 2021). A site's number counts its element's sites in the structure's order.", "Spin–orbit coupling is left out, which can move the gradients at and beside Pt. In our tests it moved some heavy elements' by next to nothing, and Bi's in Bi₂Se₃ by over half."], "caution": "Some of these results are doubtful; see the notes after them.", "structure": {"origin_choice": 2, "cell": {"a": 4.333, "c": 9.616}, "sites": [["Sr", "2c", 0.25, 0.25, 0.2556], ["Pt", "2a", 0.75, 0.25, 0], ["Pt", "2c", 0.25, 0.25, 0.6121], ["P", "2b", 0.75, 0.25, 0.5], ["P", "2c", 0.25, 0.25, 0.8683]], "relaxed_in": "r²SCAN", "starting_structure": "a guess, made by putting other elements into a known structure and scaling its cell"}, "values": {"sites": {"Sr": {"Vzz_1e21_V_per_m2": -0.99, "asymmetry": 0.0, "Vzz_axis": "along c (towards a neighbouring Pt)", "isotope": "87Sr", "quadrupole_coupling_size_MHz": 7.31, "highest_NQR_line_MHz": 1.22}, "Pt1": {"Vzz_1e21_V_per_m2": null}, "Pt2": {"Vzz_1e21_V_per_m2": null}, "P1": {"Vzz_1e21_V_per_m2": -3.77, "asymmetry": 0.0}, "P2": {"Vzz_1e21_V_per_m2": 0.54, "asymmetry": 0.0}}}, "ground_state": {"method": "r²SCAN", "program": "dft", "energy_above_hull_meV_per_atom": 139, "magnetic_order": "none"}, "notes_on_the_results": {"notes": ["In 10²¹ V/m², Vzz comes out as −1.84 (asymmetry 0.00) at Pt1 and −3.13 (asymmetry 0.00) at Pt2. That isn't given as a value, since it's what is left of large parts that cancel, on which our codes have disagreed.", "At P1 and P2, a coarser mesh of k-points may change the gradient by up to a quarter, or by 0.04 × 10²¹ V/m² where it is small."]}, "run_times": {"this_property": ["r²SCAN single point with electric field gradients (10 atoms, 2,250 k-points): 13 s on 16 vCPUs (AMD EPYC).", "r²SCAN single point with electric field gradients (10 atoms, 1,024 k-points): 31 s on 4 vCPUs (Intel Xeon).", "Together these used 5.5 vCPU-minutes."]}}